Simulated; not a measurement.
{"formula": "BaUS3", "space_group": "Imma", "property": "effective masses", "method": {"name": "r²SCAN+rVV10 without spin–orbit coupling or phonons, as the bare bands' conductivity masses, averaged over each edge's carriers at 300 K", "program": "The DFT code and BoltzTraP2 26.3.1", "known_error": "We have no test on magnets or on bands as narrow as its holes', whose masses depend strongly on the functional, and whose real carriers often hop as small polarons."}, "notes": ["A carrier's mass is the harmonic mean over directions.", "The distance to the next band is the least at one k-point, among the states within 0.1 eV of the edge.", "A density-of-states mass is that of one band with both spins which would hold as many carriers.", "The moments are held in their order, which a real crystal may have lost at 300 K. Another order, even of nearly the same energy, can halve or double a heavy mass.", "In reality an actinide's 5f bands are much changed by spin–orbit coupling and by correlation, which are left out, so the figures for any edge that is made of them are only a rough guide.", "Coordinates of k are in the reciprocal axes of the conventional cell.", "The remaining notes are on the crystal's structure and ground state.", "A partly filled 5f shell has several states in r²SCAN, and a calculation can end in one that is up to 0.1 eV per atom above the lowest, with another gap and another ranking of the magnetic orders.", "The ground state's moments on uranium are the spins alone, without the orbital moments that spin–orbit coupling brings. The real moments on uranium, and their order, may be quite different, or they may vanish.", "r²SCAN puts the filled 5f levels of uranium too high and the empty ones too low, so the real gap may be much wider than r²SCAN's.", "r²SCAN+rVV10 can choose the wrong magnetic order, or give one to a crystal that really has none."], "caution": "Some of these results are doubtful; see the notes after them.", "structure": {"cell": {"a": 7.295, "b": 10.317, "c": 7.492}, "sites": [["Ba", "4e", 0, 0.25, 0.485], ["U", "4a", 0, 0, 0], ["S", "4e", 0, 0.25, 0.904], ["S", "8g", 0.25, 0.0555, 0.25]], "relaxed_in": "r²SCAN+rVV10", "starting_structure": "a calculated one from the Alexandria database"}, "values": {"electron_mass_mₑ": 1.8, "electron_masses_by_direction_mₑ": {"along c": 1.1, "along b": 1.8, "along a": 5.0}, "electron_density_of_states_mass_mₑ": 1.6, "effective_density_of_conduction_states_at_300_K_per_cm3": 5.1e+19, "conduction_bottom_at": "Γ", "distance_to_the_next_conduction_band_of_its_spin_eV": 0.2, "distance_to_the_conduction_bottom_of_the_other_spin_eV": 0.92, "hole_mass_mₑ": 3.4, "hole_masses_by_direction_mₑ": {"along c": 2.9, "along a": 3.4, "along b": 4.0}, "hole_density_of_states_mass_mₑ": 3.9, "effective_density_of_valence_states_at_300_K_per_cm3": 1.9e+20, "valence_top_at": "near k = (0, 0, 0.34)", "distance_to_the_next_valence_band_of_its_spin_eV": 0.0, "distance_to_the_valence_top_of_the_other_spin_eV": 1.47}, "ground_state": {"method": "r²SCAN+rVV10", "program": "dft", "energy_above_hull_meV_per_atom": 30, "magnetic_order": "ferromagnetic", "kind_of_order_is_decided_in_this_method": false}, "notes_on_the_results": {"notes": ["The gap of these bands, 0.38 eV, is well under HSE06's, 2.08, so their edges may be other states than the real ones, or have other shapes.", "The remaining notes are on the crystal's structure and ground state.", "Another structure of this formula, a measured one (COD 1562720) in space group Pnma, lies 18 meV per atom below the crystal.", "The magnetic order is undecided, since the states that were compared may fill their orbitals differently.", "The gap depends on the magnetic order: on the k-points of the final runs in r²SCAN+rVV10, an order with opposed spins at +12.4 meV per U has a gap about 0.4 eV wider than the given order's."]}, "run_times": {"this_property": ["r²SCAN+rVV10 single point with band energies, 6 runs (10 atoms, 5×5×5 k-mesh, spin-polarised): from 21 s (bands at 2 k-points) to 67 s (bands at 320 k-points) on 16 vCPUs (Intel Xeon), summing to 4.0 min.", "BoltzTraP2, band interpolation and Boltzmann transport (10 atoms, 8 bands, 496 irreducible k-points): 5 s on 4 vCPUs (Intel Xeon).", "Together these used 65 vCPU-minutes."]}}